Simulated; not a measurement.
{"formula": "Bi2W2O9", "space_group": "Pbcn", "property": "vacancy", "of": {"defect": "Bi vacancy", "charge": 0}, "method": {"name": "r²SCAN supercell, relaxed in a fixed cell", "program": "dft", "known_error": "In 25 pure metals the vacancy's energy was 0.3 eV from the measured one on average and up to 1.1 eV off, and five vacancies other than O's in compounds with a gap were 0.2 to 1.1 eV too low; no alloy or metallic compound was checked, and of magnetic compounds only two oxides, whose O vacancies were 0.3 and 0.9 eV too high."}, "notes": ["It is in a supercell of 208 atoms that repeats every 10.9 Å.", "In the compound the chemical potential of Bi is at most its element's, and wherever it is lower, the vacancy costs less by as much.", "Only the neutral defect was calculated, though in a crystal with a gap a charged one may cost less.", "The values leave out spin–orbit coupling."], "structure": {"cell": {"a": 23.837, "b": 5.437, "c": 5.458}, "sites": [["Bi", "8d", 0.1963, 0.2282, 0.134], ["W", "8d", 0.0764, 0.2543, 0.6666], ["O", "4c", 0, 0.6911, 0.25], ["O", "8d", 0.0655, 0.0423, 0.4256], ["O", "8d", 0.0879, 0.4695, 0.9937], ["O", "8d", 0.1514, 0.1809, 0.7269], ["O", "8d", 0.2498, 0.0121, 0.414]], "relaxed_in": "r²SCAN", "starting_structure": "a measured one from the Crystallography Open Database"}, "values": {"formation_energy_with_its_atom_put_in_its_element_eV": 6.48, "the_same_with_no_atom_moved_eV": 9.01, "element_as": "rhombohedral Bi (space group R-3m)", "change_of_net_moment_muB": 1.0}, "ground_state": {"method": "r²SCAN", "program": "dft", "energy_above_hull_meV_per_atom": 0, "magnetic_order": "none"}, "notes_on_the_results": {"notes": ["Relaxing moves the nearest atoms: 6 O by between 0.64 Å inwards and 0.30 Å outwards. That counts only the distance from the site, and the whole move is up to 1.39 Å. The distances that shorten by 0.4 Å or more, to under 3.6 Å, are 1 O–O from 2.72 to 1.31 Å, 1 Bi–O from 3.42 to 3.02 Å, 1 Bi–O from 4.49 to 3.24 Å, 1 Bi–O from 4.38 to 3.34 Å, 1 O–O from 3.76 to 2.95 Å and 1 O–O from 3.76 to 3.15 Å.", "The crystal's gap in r²SCAN is 2.82 eV, and the vacancy leaves 1.0 electrons in it, about 0.4 eV above the valence band, and 1.0 electrons in it, about 0.7 eV above the valence band, and 1.0 empty states in it, about 1.8 eV above the valence band.", "A learned potential (PET-OMat) gave DFT its first guess, and found no other low minimum by pushing the atoms around this vacancy. Four further starting structures for DFT had a new bond between two of the vacancy's anions. One of those gave the lowest form. Also relaxed: the same site from a starting structure with bonded anions, 0.03 eV higher (its largest move is O's 1.48 Å, its shortest new contact is O–O at 1.31 Å and its highest filled level lies about 0.5 eV above the valence band); the same site from a starting structure with bonded anions, 0.23 eV higher (its largest move is O's 1.28 Å, its shortest new contact is O–O at 1.31 Å and its highest filled level lies about 0.4 eV above the valence band); the same site from a starting structure with bonded anions, 0.39 eV higher (its largest move is O's 1.37 Å, its shortest new contact is O–O at 1.31 Å and its highest filled level lies about 0.8 eV above the valence band); the same site from its first guess, 1.05 eV higher.", "The remaining notes are on the crystal's structure and ground state.", "Without spin–orbit coupling, a wide gap in r²SCAN of an oxide of Bi is typically within about 10% of the measured edge of absorption."]}, "run_times": {"this_property": ["Choice of a supercell: 1 s on 16 vCPUs (Intel Xeon).", "The learned potential PET-OMat, relaxations of a supercell with a vacancy (207 atoms, 1 defect position): 11 min on 16 vCPUs (Intel Xeon).", "r²SCAN relaxation in a fixed cell, 13 runs (3 k-points): from 3.1 min (208 atoms, 7 steps) to 13 min (207 atoms, spin-polarised, 16 steps) on 16 vCPUs, summing to 90 min.", "r²SCAN single point, 16 runs: from 26 s (52 atoms, 48 k-points) to 11 min (207 atoms, 12 k-points, spin-polarised) on 16 vCPUs (AMD EPYC), summing to 54 min.", "r²SCAN single point (52 atoms, 12 k-points): 30 s on 4 vCPUs (AMD EPYC).", "r²SCAN single point (207 atoms, 12 k-points, spin-polarised): 6.9 min on 32 vCPUs (AMD EPYC).", "Together these used 45 vCPU-hours.", "Its runs, timed or not, include those on the perfect crystal, but not any shared ones behind its element's energy."]}}